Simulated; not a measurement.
{"formula": "CrSiF6·4H2O", "space_group": "P2_1/c", "property": "dielectric response", "method": {"name": "r²SCAN+U+rVV10 (U = 1 eV on Cr) finite displacements for the vibrations and the Born charges, by forces and Berry phases, and HSE06 perturbation theory for the electronic permittivity, at 0 K, in its magnetic order", "program": "dft", "known_error": "In our tests of this method on magnetic insulators in which HSE06 gave a value, most of them with a U, the electronic permittivity was typically 5% from the measured one (12 crystals, whose mean errors reached 10%), and the static one typically 7% (15, many measured at room temperature, whose mean errors reached 21%), but no tested crystal was molecular or hydrogen-bonded or was made of layers or chains."}, "notes": ["Perturbation theory here doesn't take r²SCAN with spin, so the electronic permittivity is HSE06's, on the same structure.", "Harmonic stretches of bonds to H lie several per cent above the real ones.", "Any group that turns in the real crystal, and would add to the static permittivity, is held here in one orientation.", "The indices and the reflectance, at normal incidence, hold well below the gap and above the vibrations, and the polarisability is by Clausius and Mossotti's relation. A single permittivity is a mean over directions, and the single index and the reflectance follow from the mean electronic permittivity. The principal indices are listed lowest first, and the birefringence is their spread.", "Tensors have x along a and y in the plane of a and b, and a Born tensor is that of the atom at its site's listed position, with a row for each direction of the field. An element's sites are numbered in the structure's order.", "The listed frequencies are harmonic, at Γ and transverse, with each degenerate set given once. Stability away from Γ wasn't calculated.", "The remaining notes are on the crystal's structure and ground state.", "In our tests on five chlorides and bromides, the gap in r²SCAN with a U was up to 1.5 eV too narrow. We have tested no fluoride, whose gap may be several eV too narrow.", "r²SCAN+U+rVV10 can choose the wrong magnetic order, or give one to a crystal that really has none."], "caution": "The crystal's structure or ground state is in some doubt; see the notes after the results.", "structure": {"cell": {"a": 5.179, "b": 9.613, "c": 7.346, "beta": 105.05}, "sites": [["Cr", "2a", 0, 0, 0], ["H", "4e", 0.2173, 0.15, 0.778], ["H", "4e", 0.2132, 0.241, 0.9524], ["H", "4e", 0.25, 0.7275, 0.4436], ["H", "4e", 0.2542, 0.6273, 0.2773], ["Si", "2d", 0.5, 0, 0.5], ["O", "4e", 0.1156, 0.168, 0.8706], ["O", "4e", 0.2561, 0.6295, 0.4105], ["F", "4e", 0.2509, 0.6038, 0.0361], ["F", "4e", 0.301, 0.056, 0.2958], ["F", "4e", 0.3916, 0.1343, 0.6138]], "relaxed_in": "r²SCAN+U+rVV10 (U = 1 eV on Cr)", "starting_structure": "a calculated one from the Materials Project"}, "values": {"static_permittivity": 5.07, "electronic_permittivity": 2.07, "ionic_permittivity": 3.0, "refractive_index": 1.44, "principal_refractive_indices": [1.411, 1.447, 1.456], "birefringence": 0.045, "reflectance_below_the_gap": 0.032, "electronic_polarisability_Å3_per_formula_unit": 11.1, "static_permittivity_tensor": [[4.8, 0, -0.13], [0, 5.13, 0], [-0.13, 0, 5.28]], "electronic_permittivity_tensor": [[2.02, 0, -0.05], [0, 2.09, 0], [-0.05, 0, 2.09]], "born_charges_e": [{"site": "Cr", "mean": 2.0, "tensor": [[1.92, 0.01, -0.12], [-0.04, 2.09, 0], [-0.13, 0.04, 1.98]]}, {"site": "H1", "mean": 0.59, "tensor": [[0.66, -0.12, -0.33], [-0.08, 0.34, 0.02], [-0.35, 0.08, 0.76]]}, {"site": "H2", "mean": 0.57, "tensor": [[0.41, 0.12, 0.16], [0.12, 0.76, 0.3], [0.12, 0.2, 0.53]]}, {"site": "H3", "mean": 0.57, "tensor": [[0.39, 0.07, 0.06], [-0.03, 0.9, 0.23], [0.03, 0.21, 0.41]]}, {"site": "H4", "mean": 0.56, "tensor": [[0.48, -0.09, -0.23], [-0.07, 0.32, 0.05], [-0.14, 0.1, 0.87]]}, {"site": "Si", "mean": 3.63, "tensor": [[3.6, -0.16, 0.02], [0.11, 3.7, 0.05], [-0.02, -0.13, 3.59]]}, {"site": "O1", "mean": -0.96, "tensor": [[-0.83, -0.16, 0.16], [-0.16, -1.08, 0.04], [0.19, 0.04, -0.97]]}, {"site": "O2", "mean": -0.94, "tensor": [[-0.93, -0.21, 0.17], [-0.17, -1.0, -0.04], [0.14, -0.05, -0.89]]}, {"site": "F1", "mean": -1.07, "tensor": [[-1.06, 0.29, 0.16], [0.3, -1.15, 0.04], [0.16, -0.01, -0.99]]}, {"site": "F2", "mean": -1.03, "tensor": [[-0.86, 0.06, -0.35], [0.05, -0.8, 0.07], [-0.33, 0.1, -1.43]]}, {"site": "F3", "mean": -1.1, "tensor": [[-1.02, 0.32, 0.23], [0.28, -1.19, -0.09], [0.27, -0.12, -1.08]]}], "infrared_active_frequencies_cm-1": [60, 66, 73, 103, 122, 126, 139, 151, 156, 176, 180, 181, 192, 219, 222, 227, 232, 263, 264, 269, 275, 285, 293, 417, 420, 445, 455, 464, 465, 474, 478, 488, 489, 497, 510, 523, 536, 621, 660, 674, 683, 695, 703, 713, 753, 760, 774, 798, 802, 828, 854, 1643, 1658, 1670, 1682, 3497, 3507, 3513, 3540, 3548, 3549, 3585, 3595], "permittivity_that_each_adds": [0.02, 0.06, 0.02, 0.05, 0.36, 0.23, 0.17, 0.43, 0.06, 0.01, 0.09, 0.01, 0.01, 0.02, 0.03, 0.03, 0.03, 0.03, 0.05, 0.02, 0.02, 0.0, 0.01, 0.16, 0.12, 0.02, 0.03, 0.03, 0.03, 0.05, 0.0, 0.0, 0.01, 0.02, 0.01, 0.02, 0.0, 0.18, 0.02, 0.09, 0.0, 0.08, 0.04, 0.05, 0.03, 0.03, 0.11, 0.01, 0.03, 0.0, 0.0, 0.0, 0.01, 0.01, 0.0, 0.0, 0.02, 0.01, 0.01, 0.01, 0.0, 0.0, 0.01], "other_optical_frequencies_cm-1": [63, 76, 84, 85, 87, 127, 127, 145, 157, 172, 188, 196, 235, 257, 366, 371, 382, 387, 392, 396, 399, 403, 426, 430, 443, 451, 455, 471, 491, 495, 516, 546, 610, 660, 663, 676, 721, 738, 750, 760, 806, 847, 1638, 1668, 1669, 1680, 3498, 3507, 3538, 3539, 3544, 3576, 3577, 3644], "highest_polar_longitudinal_frequency_cm-1": 3636}, "ground_state": {"method": "r²SCAN+U+rVV10", "program": "dft", "energy_above_hull_meV_per_atom": 9, "magnetic_order": "ferromagnetic", "kind_of_order_is_decided_in_this_method": false}, "notes_on_the_results": {"notes": ["Of the 3.00 that the ions add to the mean permittivity, 0.43 comes from the vibration at 151 cm⁻¹ (kinetic energy 51% Cr, 33% F and 10% O) and 0.36 from that at 122 cm⁻¹ (42% F, 25% Cr and 22% O). The polar vibrations' mean frequency, weighted by what each adds and taken over inverse squares, is 185 cm⁻¹. That leaves out those under 103 cm⁻¹, which together add only 0.09.", "The lowest optical vibration's kinetic energy is 42% F, 22% O, 22% Cr and 11% Si, and the highest one's 93% H.", "The structure's symmetry forbids piezoelectricity.", "For comparison, the crystal was relaxed again and calculated wholly in PBEsol, with a U of 2.8 eV on Cr, without dispersion forces. Its volume there is 8.2% larger. Its gap on the k-mesh is then 3.25 eV. That gives a mean electronic permittivity of 2.13 and a static one of 5.07, with the lowest vibration at 53 cm⁻¹. That relaxation, and any run in PBEsol with phonons or Berry phases, count in this record's times, but not in its values.", "The remaining notes are on the crystal's structure and ground state.", "The magnetic order is undecided, since the lowest states are too close to rank with confidence."]}, "run_times": {"this_property": ["r²SCAN+U+rVV10 finite-difference Γ-point phonons with their ground state (40 atoms, 48 k-points, spin-polarised): 31 min on 16 vCPUs (Intel Xeon).", "r²SCAN+U+rVV10 single point with Berry-phase polarisation, 61 runs (40 atoms, 72 k-points, spin-polarised): 17 to 96 s each on 16 vCPUs, summing to 52 min.", "HSE06 single point (40 atoms, 12 k-points, spin-polarised): 2.0 min on 16 vCPUs (AMD EPYC).", "HSE06 DFPT permittivity and Born charges with their ground state (40 atoms, 12 k-points, further k-points of its own for the field's response, spin-polarised): 2.9 min on 32 vCPUs (AMD EPYC).", "PBEsol+U single point, 2 runs (40 atoms, 24 k-points, spin-polarised): 22 to 29 s each on 4 vCPUs (Intel Xeon).", "PBEsol+U search for the lowest filling of the orbitals (40 atoms, 8 k-points, spin-polarised, light settings): 25 s on 4 vCPUs (Intel Xeon).", "PBEsol+U relaxation, 3 runs (40 atoms, spin-polarised): from 7 s (24 k-points, 2 steps) to 24 s (24 k-points, 10 steps) on 16 vCPUs (AMD EPYC), summing to 53 s.", "PBEsol+U single point with band energies, 2 runs (40 atoms, 120 k-points, spin-polarised): 16 s (bands at 26 k-points) and 35 s (bands at 77 k-points) on 16 vCPUs (AMD EPYC).", "PBEsol+U DFPT Γ-point phonons, permittivity and Born charges with their ground state (40 atoms, 24 k-points, further k-points of its own for the field's response, spin-polarised): 3.2 min on 16 vCPUs (Intel Xeon).", "Together these used 26 vCPU-hours."]}}